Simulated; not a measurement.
{"formula": "MgGa2GeN4", "space_group": "I-42m", "property": "point defect", "of": {"defect": "Ga vacancy"}, "method": {"name": "r²SCAN supercell at one k-point, searched from several starting structures in PBEsol, corrected for its size, and set against HSE06's band edges", "program": "VASP 6.6.1, with our DFT code for the band edges and the permittivity, and pydefect 0.10.1 for the correction", "known_error": "This sort of defect wasn't checked systematically, but donors' levels deeper than 0.1 eV were 0.4 eV from measured ones on average, and anion vacancies' 0.6 eV, and localised holes were up to 0.8 eV too deep; formation energies were 0.5 eV off for Schottky and Frenkel pairs, nearly all in halides, and a like calculation of neutral oxygen vacancies was 0.8 eV off."}, "notes": ["Charges from +3 to −3 were calculated, in a supercell of 80 atoms whose images lie 9.9 Å apart. There, at one mean-value k-point, away from Γ, VASP relaxed 43 defect structures with PBEsol, and then, with r²SCAN, the best at each charge that the defect held. A relaxation stops, often at its first step in the second functional, once it is predicted to gain under 4 meV more in the first or 8 meV in the second, and that gain is counted. One that runs out of steps may have up to 50 meV left. The size correction (after Kumagai and Oba) uses a static permittivity of 9.1 to 9.7 by axis.", "At a charge of −1 or above, the vacancy's holes can bond the anions around it in many ways. So further starting structures brought those anions together, or moved one towards the empty site. The most promising new structures, if any, were also relaxed in r²SCAN, and count where it finds them clearly lower. A still lower one isn't ruled out.", "N₂ is taken as no richer than at 1000 K and 1 bar, and all else is at 0 K.", "The remaining notes are on the crystal's structure and ground state.", "The gap in r²SCAN is typically 20 to 30% too narrow, by our tests."], "caution": "Some of these results are doubtful; see the notes after them.", "values": {"host_band_gap_eV": 3.43, "stable_charges": null, "transition_levels": [{"charges": "-1/-2", "above_valence_band_eV": null, "below_conduction_band_eV": null}, {"charges": "-2/-3", "above_valence_band_eV": 2.76, "below_conduction_band_eV": 0.66, "kind": "hole localised at the defect"}], "formation_energy_with_fermi_level_at_valence_band_top_eV": {"+2": 5.5, "+1": 6.59, "-1": null, "-2": 10.98, "-3": 13.74}, "formation_energy_with_fermi_level_in_mid_gap_eV": 7.55, "growth_for_these_energies": {"favours_the_defect": "most", "chemical_potentials_from_elements_at_0_K_eV": {"Ga": -0.28}, "in_equilibrium_with": ["the phases into which the crystal would decompose, in its place", "N₂ gas at 1000 K and 1 bar", "solid GaN from the Materials Project"]}, "opposite_growth": {"chemical_potentials_from_elements_at_0_K_eV": {"Ga": -0.26}, "in_equilibrium_with": ["the phases into which the crystal would decompose, in its place", "elemental Ge", "solid GaN from the Materials Project", "solid MgGeN₂ from the Materials Project", "solid Mg₃N₂ from the Materials Project"], "adds_to_formation_energy_eV": 0.02}, "unpaired_electrons": {"-2": 1, "-3": 0}}, "structure": {"cell": {"a": 4.574, "c": 8.815}, "sites": [["Mg", "2a", 0, 0, 0], ["Ga", "4d", 0, 0.5, 0.25], ["Ge", "2b", 0, 0, 0.5], ["N", "8i", 0.2319, 0.2319, 0.3742]], "relaxed_in": "r²SCAN", "starting_structure": "a calculated one from the Alexandria database"}, "ground_state": {"method": "r²SCAN", "program": "our DFT code", "energy_above_hull_meV_per_atom": 24, "magnetic_order": "none"}, "notes_on_the_results": {"notes": ["Aligned by the mean electrostatic potential, HSE06's valence-band top lies 0.57 eV below r²SCAN's, and its conduction-band bottom 0.24 eV above r²SCAN's, whose gap is 2.62 eV with the supercell's settings. Unless it is said below, a deep level stays put while those edges move, so its depth changes by that edge's shift.", "The level (−1/−2) isn't given: a further hole may well be held like the one before it, but this method can't show how deeply. At the level (−2/−3) the hole is localised on a single N (one with 1 Ga, 1 Ge and 1 Mg neighbours). Its energy is taken from the orbital that it empties, in the distorted cell with that orbital filled, since r²SCAN would spread it out, and moves with the valence-band top from r²SCAN to HSE06.", "At a charge of −3, its 4 nearest N (at first 1.96 Å away) move about 0.15 Å outwards. At a charge of +1, one N atom nearby moves 2.2 Å, into the empty site, and then has 3 N at 1.51 to 1.58 Å. At a charge of +2, with one unpaired electron and 47% of the atoms' spin on one N, one N atom nearby moves 2.4 Å, into the empty site, and then has 3 N at 1.42 to 1.46 Å. At a charge of −2 the defect has the localised hole. 67% of its orbital is on one N. The N's bond to Ge, of 1.79 Å, lengthens by 0.06 Å, its bond to Ga, of 1.85 Å, lengthens by 0.06 Å, and its bond to Mg, of 1.96 Å, lengthens by 0.04 Å.", "These energies put the crystal 24 meV per atom above its competing phases of other formulas, which is within the functional's error, so it is taken as level with them, which narrows the chemical potentials' range or fixes them.", "The following capture's numbers are only for information, and aren't settled, since it isn't known whether both of its states are stable. At a charge of +2 the defect can capture an electron from the conduction-band bottom, which frees 2.34 eV. The atoms then move, by 1.5 amu^½ Å in mass-weighted distance, and give 0.95 eV to phonons, so the emission peaks at 1.39 eV. Of that relaxation, 0.17 eV is the correction for the cell's size, mostly for the ions' polarisation beyond it. The motion and its forces are only those within the cell. By the forces that set off that motion, the phonons' mean energy is 65 meV, and so the Huang–Rhys factor is 15. That makes the band 0.58 eV wide at half its height in the cold, and 0.63 eV at 300 K. The two states' parabolas cross 0.51 eV up, which is the classical barrier to capture without light. Any error in HSE06's gap passes into these energies.", "These further numbers aren't settled. States at a charge of +3, 0 and −1 aren't counted, since this method can't put a further, loosely held hole on the same footing as the trapped first one. If they are counted, then by r²SCAN's own states, at +3, +2, +1, 0, −1, −2 and −3, without the trapped one, (+3/+2) lies 0.52 eV above the valence-band top, (+2/0) lies 0.85 eV above the valence-band top, (0/−1) lies 1.69 eV below the conduction-band bottom and (−1/−2) lies 1.19 eV below the conduction-band bottom. The formation energy in mid-gap is then 7.19 eV, under the conditions of growth that favour the defect most.", "With the Fermi level at the conduction-band bottom, Mg on Ga's site and a distant vacancy of Mg together cost 1.7 eV less, so there this vacancy may turn into such a pair. The charge 0 came out stable among r²SCAN's own states, so the level that skips it may be false. Whether a charge more positive than −1 is stable isn't known, since that turns on an energy that this method can't give.", "These numbers aren't settled, and are only for information. The charges that came out stable are +2, +1, −2 and −3. With the Fermi level at the valence-band top, the formation energy came out at 10.73 eV or less at a charge of −1. A bound isn't a run's energy, but that of the next charge with a weakly bound carrier added. Counted from the valence-band top, the runs put the level (+2/+1) at 1.09 eV and the level (+1/−2) at 1.46 eV.", "The size correction reaches 2.6 eV, so the energy at a charge of −3 is less sure. At a charge of +1 and +2 it has in effect become N on Ga's site beside a vacancy of N. No barrier to that change was calculated, so a plain vacancy may persist, with other levels. Only the nearest neighbours are listed, so longer bonds may be left out. HSE06 often makes so wide a gap too narrow, by a few tenths of an eV or, in the widest, by over 2 eV, so levels may lie further from one edge or both than is given, and one just inside the true gap may be missed. The edges' error also passes into the formation energies of charged states, and of those with a shallow or localised carrier."]}, "run_times": {"this_property": ["Our DFT code, r²SCAN single point (8 atoms, 5×5×5 k-mesh): 6 s on 4 vCPUs (AMD EPYC).", "Our DFT code, HSE06 single point with band energies (8 atoms, 5×5×5 k-mesh, bands at 1 k-point): 22 s on 16 vCPUs (AMD EPYC).", "Our DFT code, r²SCAN single point with band energies (8 atoms, 245 k-points, bands at 4 k-points): 7 s on 4 vCPUs (AMD EPYC).", "Our DFT code, r²SCAN DFPT Γ-point phonons, permittivity and Born charges with their ground state (8 atoms, 147 k-points, further k-points of its own for the field's response): 18 s on 16 vCPUs (AMD EPYC).", "pydefect, finite-size charge corrections, 52 runs: 2 to 8 s each on 4 vCPUs (AMD EPYC), summing to 2.3 min.", "Its runs, timed or not, include those on the perfect crystal, and any on an element, but not those behind its hull of competing phases."]}}